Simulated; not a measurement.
{"formula": "Ba2CaGa2As4", "space_group": "C2/m", "property": "electric field gradients and quadrupole couplings", "method": {"name": "r²SCAN+rVV10", "program": "dft", "known_error": "In our tests on 74 crystals, 83 quadrupole couplings of various elements lay typically 10% from the measured ones, and within 25% four times in five, though small ones can be far off."}, "notes": ["The gradients are for atoms at rest. Vzz is the tensor's principal value of largest size. A coupling is the size of eQVzz/h, for the isotope's tabulated quadrupole moment Q (Stone, IAEA, INDC(NDS)-0833, 2021). A site's number counts its element's sites in the structure's order."], "caution": "The crystal's structure or ground state is in some doubt; see the notes after the results.", "structure": {"cell": {"a": 15.885, "b": 4.15, "c": 7.72, "beta": 109.42}, "sites": [["Ba", "4i", 0.1259, 0, 0.5521], ["Ca", "2a", 0, 0, 0], ["Ga", "4i", 0.3338, 0, 0.023], ["As", "4i", 0.2106, 0, 0.1816], ["As", "4i", 0.4784, 0, 0.255]], "relaxed_in": "r²SCAN+rVV10", "starting_structure": "a calculated one from the Alexandria database"}, "values": {"sites": {"Ba": {"Vzz_1e21_V_per_m2": -2.4, "asymmetry": 0.46, "isotope": "137Ba", "quadrupole_coupling_size_MHz": 13.7, "highest_NQR_line_MHz": 7.09}, "Ca": {"Vzz_1e21_V_per_m2": 3.81, "asymmetry": 0.03, "isotope": "43Ca", "quadrupole_coupling_size_MHz": 3.76, "highest_NQR_line_MHz": 0.805}, "Ga": {"Vzz_1e21_V_per_m2": -5.04, "asymmetry": 0.47, "isotope": "69Ga", "quadrupole_coupling_size_MHz": 20.9, "highest_NQR_line_MHz": 10.8}, "As1": {"Vzz_1e21_V_per_m2": 7.67, "asymmetry": 0.63, "Vzz_axis": "along b", "isotope": "75As", "quadrupole_coupling_size_MHz": 57.7, "highest_NQR_line_MHz": 30.7}, "As2": {"Vzz_1e21_V_per_m2": 19.1, "asymmetry": 0.11, "Vzz_axis": "towards a neighbouring Ga", "isotope": "75As", "quadrupole_coupling_size_MHz": 144, "highest_NQR_line_MHz": 72.0}}}, "ground_state": {"method": "r²SCAN+rVV10", "program": "dft", "energy_above_hull_meV_per_atom": 6, "magnetic_order": "none"}, "notes_on_the_results": {"notes": ["By Löwdin's projections, As1's p orbital along the axis of Vzz holds 1.17 electrons, and the two across it 1.32 each on average; As2's p orbital along the axis of Vzz holds 1.12 electrons, and the two across it 1.42 each on average. These counts move charge from anions to cations, so they compare only between sites with like neighbours, and to about 0.03 electron. In our tests such counts followed large changes of a gradient, but not always those of about 10%.", "The remaining notes are on the crystal's structure and ground state.", "In r²SCAN+rVV10, a gap as narrow as this crystal's is often half the real one, or less."]}, "run_times": {"this_property": ["r²SCAN+rVV10 single point with electric field gradients (9 atoms, 160 k-points): 23 s on 4 vCPUs (AMD EPYC).", "r²SCAN+rVV10 single point (9 atoms, 160 k-points): 36 s on 4 vCPUs (AMD EPYC).", "Together these used 3.9 vCPU-minutes."]}}